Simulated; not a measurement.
{"formula": "GdCu(SeO3)2Cl", "space_group": "P-1", "property": "relaxed structure and formation energy", "method": {"name": "r²SCAN", "program": "dft", "known_error": "On oxides and halides in our tests, it missed measured formation enthalpies by 0.07 eV per atom and volumes by 1% on average. Its competing phases and elements may have used any of our builds. Put on one zero, their energies agreed within 0.13 meV per atom in nine of ten, but about one magnetic run in fifty ended in another state."}, "notes": ["The hull is built from a list of measured and predicted phases of these elements, in the same method. Most of those were relaxed by a learned potential and then loosely by DFT, which in a few left the potential's cell as it was.", "In our tests the cohesive energies of 22 transition metals missed by 0.4 eV per atom on average, and a compound carries its elements' errors in proportion.", "A label such as Gd1 counts that element's sites, in the structure's order.", "Our list of phases has no other structure of this formula, so none was compared.", "r²SCAN binds monovalent Cu in oxides too weakly against divalent Cu and the metal, by about 0.1 eV for each Cu atom in our test against measurement. So it makes Cu₂O unstable against CuO and Cu, though the real one is stable. r²SCAN binds monovalent Cu in halides too weakly against divalent Cu and the metal, by 0.3 to 0.5 eV for each Cu atom in our tests against measurement. So it makes the real CuCl, CuBr and CuI unstable, and halides with less Cu too stable.", "r²SCAN can choose the wrong magnetic order, or give one to a crystal that really has none."], "caution": "Some of these results are doubtful; see the notes after them.", "structure": {"cell": {"a": 7.024, "b": 9.22, "c": 12.02, "alpha": 70.35, "beta": 72.91, "gamma": 70.5}, "sites": [["Gd", "2i", 0.2337, 0.1125, 0.4295], ["Gd", "2i", 0.2482, 0.4152, 0.086], ["Cu", "2i", 0.0764, 0.6477, 0.3473], ["Cu", "2i", 0.4205, 0.8768, 0.1608], ["Se", "2i", 0.0337, 0.9072, 0.7481], ["Se", "2i", 0.0834, 0.2367, 0.9025], ["Se", "2i", 0.442, 0.2349, 0.5926], ["Se", "2i", 0.469, 0.5684, 0.7474], ["Cl", "2i", 0.1061, 0.6222, 0.539], ["Cl", "2i", 0.4362, 0.8538, 0.9696], ["O", "2i", 0.0169, 0.3533, 0.0003], ["O", "2i", 0.0093, -0.0002, 0.6021], ["O", "2i", 0.0687, 0.6205, 0.1939], ["O", "2i", 0.1094, 0.2197, 0.2353], ["O", "2i", 0.1285, 0.9621, 0.1734], ["O", "2i", 0.1998, 0.2073, 0.619], ["O", "2i", 0.3143, 0.2719, 0.8256], ["O", "2i", 0.3634, 0.32, 0.2771], ["O", "2i", 0.3718, 0.5871, 0.3068], ["O", "2i", 0.4368, 0.9271, 0.306], ["O", "2i", 0.4576, 0.8562, 0.5227], ["O", "2i", 0.4566, 0.5073, 0.9003]], "relaxed_in": "r²SCAN", "before_relaxation": {"source": "a measured one from the Crystallography Open Database", "space_group": "P-1", "cell": {"a": 7.043, "b": 9.096, "c": 12.01, "alpha": 70.84, "beta": 73.01, "gamma": 70.69}, "sites": [["Gd", "2i", 0.2354, 0.1112, 0.4285], ["Gd", "2i", 0.2501, 0.4118, 0.084], ["Cu", "2i", 0.0756, 0.648, 0.3453], ["Cu", "2i", 0.4198, 0.8714, 0.1599], ["Se", "2i", 0.0332, 0.9102, 0.7474], ["Se", "2i", 0.0798, 0.2372, 0.9052], ["Se", "2i", 0.441, 0.2392, 0.5916], ["Se", "2i", 0.4713, 0.5659, 0.7488], ["Cl", "2i", 0.1064, 0.6223, 0.5385], ["Cl", "2i", 0.4266, 0.8588, 0.9654], ["O", "2i", 0.0042, 0.3496, 0.0076], ["O", "2i", 0.0129, 0.0003, 0.601], ["O", "2i", 0.0654, 0.617, 0.1932], ["O", "2i", 0.114, 0.2152, 0.2339], ["O", "2i", 0.1254, 0.9519, 0.1786], ["O", "2i", 0.2034, 0.2093, 0.6191], ["O", "2i", 0.3096, 0.2752, 0.8371], ["O", "2i", 0.3609, 0.3212, 0.2785], ["O", "2i", 0.3733, 0.5947, 0.3003], ["O", "2i", 0.439, 0.921, 0.3066], ["O", "2i", 0.4593, 0.8528, 0.5237], ["O", "2i", 0.4604, 0.5058, 0.9004]]}}, "values": {"formation_energy_eV_per_atom": -1.558, "energy_above_hull_meV_per_atom": 2, "cohesive_energy_eV_per_atom": 4.4, "band_gap_eV": 1.61, "gap_is_direct": false, "least_direct_gap_eV": 1.63, "density_g_per_cm3": 5.01, "volume_Å3_per_atom": 15.38, "magnetic_order": "ferrimagnetic", "kind_of_order_is_decided_in_this_method": false, "net_moment_μB_per_formula_unit": 0.0, "dimensions_of_bonding": 3, "is_polar": false, "nearest_neighbours_Å": {"Se–O": 1.69, "Cu–O": 1.92, "Cu–Cl": 2.3, "Gd–O": 2.32}, "neighbours": {"Gd1": "8 O at 2.36 to 2.63 Å and 1 Cl at 2.83 Å", "Gd2": "7 O at 2.32 to 2.47 Å and 1 Cl at 2.84 Å", "Cu1": "3 O (1 at 1.92, 1 at 1.96 and 1 at 1.97 Å) and 2 Cl at 2.30 and 2.92 Å", "Cu2": "4 O (2 at 1.92, 1 at 1.99 and 1 at 2.73 Å) and 2 Cl at 2.35 and 2.79 Å", "Se1, Se2, Se3 and Se4": "3 O at 1.69 to 1.73 Å [SeO₃ trigonal pyramid]", "Cl1 and Cl2": "2 Cu (1 at 2.30 to 2.35 and 1 at 2.79 to 2.92 Å) and 1 Gd at 2.83 to 2.84 Å", "O1, O2, O4, O8, O11 and O12": "1 Se at 1.71 to 1.72 Å and 2 Gd at 2.32 to 2.53 Å", "O3, O6 and O10": "1 Se at 1.73 Å, 1 Cu at 1.96 to 1.99 Å (Se–O–Cu 114 to 131°) and 1 Gd at 2.44 to 2.63 Å", "O5 and O7": "1 Se at 1.69 Å and 1 Cu at 1.92 Å (Se–O–Cu 126 to 128°)", "O9": "1 Se at 1.69 Å and 2 Cu at 1.92 and 2.73 Å"}, "shortest_distances_of_other_pairs_Å": {"Cu–Se": 3.12, "Cu–Cu": 3.52, "Gd–Cu": 3.76}, "lowest_mixture_of_other_formulas": [{"formula": "Gd2Cu(SeO3)4", "space_group": "P2_1/c", "share_of_atoms": 0.864, "formation_energy_eV_per_atom": -1.687, "structure_is_from": "the Materials Project"}, {"formula": "CuCl2", "space_group": "C2/m", "share_of_atoms": 0.136, "formation_energy_eV_per_atom": -0.755, "structure_is_from": "the Materials Project"}], "energy_above_that_mixture_meV_per_atom": 2}, "measured": ["Measured at an unlisted temperature: a = 7.043 Å, b = 9.096 Å, c = 12.010 Å, α = 70.84°, β = 73.01° and γ = 70.69° (Zeitschrift für anorganische und allgemeine Chemie 629, 556, 2003; COD 1536569). The relaxed volume is 0.8% larger. In the measured cell, the relaxed fractional coordinates put every atom within 0.15 Å of its measured place.", "Measured: volume 15.25 Å³/atom (diffraction)."], "notes_on_the_results": {"notes": ["DFT reaches this structure both by itself and after a learned potential has taken the relaxation's first steps. No distortion of lower symmetry was looked for, except any that an order of spins or orbitals brings, so the crystal may be unstable against one.", "Through its 1 Cl and 8 O, Gd1 shares edges with 3 Gd, 1 Cu and 3 Se, and corners with 2 Cu and 2 Se. Through its 1 Cl and 7 O, Gd2 shares edges with 3 Gd and 2 Se, and corners with 3 Cu and 3 Se. Through its 2 Cl and 3 O, Cu1 shares edges with 1 Gd and 1 Cu, and corners with 2 Gd, 1 Cu (Cu–O–Cu 97°) and 3 Se. Through its 2 Cl and 4 O, Cu2 shares an edge with 1 Cu, and corners with 3 Gd, 1 Cu (Cu–O–Cu 97°) and 4 Se. Through its 3 O, each Se shares edges with 1 to 2 Gd, and corners with 0 to 2 Gd and 1 to 2 Cu.", "The formation energy is relative to ferromagnetic hcp Gd, fcc Cu, trigonal Se, Cl₂ molecules and O₂ molecules.", "The relaxed crystal is itself among the listed phases, one from the Materials Project, and the Materials Project or the COD lists a sample in its space group.", "The magnetic order is undecided, since the lowest states are too close to rank with confidence. Its opposed Gd and Cu moments are equal, as in an antiferromagnet, and it counts as ferrimagnetic only because no symmetry relates their sites.", "The band gap is indirect, from the zone-boundary point k = (0, 0.5, 0) to Γ. Both edges of the gap belong to the spin of the positive moments. The least direct gap within one spin lies at a point near k = (0.22, −0.4, 0.04). Here k is in the reciprocal axes of the conventional cell.", "Without a U, the gap in r²SCAN of a compound with moments on an open d shell can be several times too narrow."]}, "run_times": {"relaxation_and_ground_state": ["The learned potential PET-OMat, first guess at the structure, which DFT may not use (44 atoms): 19 s on 4 vCPUs (AMD EPYC).", "r²SCAN single point, 58 runs (spin-polarised): from 18 s (44 atoms, 18 k-points, light settings) to 3.4 min (88 atoms, 40 k-points) on 16 vCPUs, summing to 36 min.", "r²SCAN relaxation, 2 runs (44 atoms, spin-polarised, 7 steps): 44 s (12 k-points) and 55 s (18 k-points) on 16 vCPUs (AMD EPYC).", "r²SCAN single point with band energies, 2 runs (44 atoms, 80 k-points, spin-polarised): 2.0 min (bands at 47 k-points) and 2.0 min (bands at 96 k-points) on 16 vCPUs (AMD EPYC).", "Together these used 11 vCPU-hours."]}}